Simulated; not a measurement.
{"formula": "Ce2RhIr3Si4", "space_group": "P-4m2", "property": "relaxed structure and formation energy", "method": {"name": "r²SCAN", "program": "dft", "known_error": "On alloys and other crystals with few anions or none in our tests, it missed measured formation enthalpies by 0.05 eV per atom and volumes by 1.5% on average. Its competing phases and elements may have used any of our builds. Put on one zero, their energies agreed within 0.13 meV per atom in nine of ten, but about one magnetic run in fifty ended in another state."}, "notes": ["A learned potential took the relaxation's first steps, and DFT finished it. No distortion of lower symmetry was looked for, except any that an order of spins or orbitals brings, so the crystal may be unstable against one.", "The values with spin–orbit coupling rest on a further run, with no atom moved and the spins started along c. All the others leave it out.", "The hull is built from a list of measured and predicted phases of these elements, in the same method. Most of those were relaxed by a learned potential and then loosely by DFT, which in a few left the potential's cell as it was.", "In our tests the cohesive energies of 22 transition metals missed by 0.4 eV per atom on average, and a compound carries its elements' errors in proportion.", "The states at the Fermi level are averaged over about 0.1 eV.", "A label such as Ir1 counts that element's sites, in the structure's order.", "The formation energy is relative to fcc Ce, fcc Rh, fcc Ir and diamond Si.", "Our list of phases has no other structure of this formula, so none was compared.", "r²SCAN leaves the 4f electron of trivalent Ce at the Fermi level, which can make an insulator a metal. A partly filled 4f shell has several states in r²SCAN, and a calculation can end in one that is up to 0.1 eV per atom above the lowest.", "r²SCAN can give a metal moments that are too large, or that the real one lacks, and can choose the wrong order.", "The moment on Ce is the spin alone, without the orbital moment, which opposes the spin and is usually larger."], "caution": "Some of these results are doubtful; see the notes after them.", "structure": {"cell": {"a": 4.162, "c": 9.839}, "sites": [["Ce", "2g", 0, 0.5, 0.2565], ["Rh", "1a", 0, 0, 0], ["Ir", "1b", 0.5, 0.5, 0], ["Ir", "2g", 0, 0.5, 0.6276], ["Si", "1c", 0.5, 0.5, 0.5], ["Si", "1d", 0, 0, 0.5], ["Si", "2g", 0, 0.5, 0.8715]], "relaxed_in": "r²SCAN", "before_relaxation": {"source": "a calculated one from the Alexandria database", "space_group": "P-4m2", "cell": {"a": 4.165, "c": 9.906}, "sites": [["Ce", "2g", 0, 0.5, 0.2573], ["Rh", "1a", 0, 0, 0], ["Ir", "1b", 0.5, 0.5, 0], ["Ir", "2g", 0, 0.5, 0.6276], ["Si", "1c", 0.5, 0.5, 0.5], ["Si", "1d", 0, 0, 0.5], ["Si", "2g", 0, 0.5, 0.8707]]}}, "values": {"formation_energy_eV_per_atom": -1.13, "energy_above_hull_meV_per_atom": 0, "cohesive_energy_eV_per_atom": 6.47, "band_gap_eV": 0.0, "states_at_fermi_level_per_eV_per_atom": 0.67, "unenhanced_sommerfeld_coefficient_mJ_per_K2_per_mol_of_atoms": 1.58, "density_g_per_cm3": 10.45, "volume_Å3_per_atom": 17.04, "magnetic_order": "antiferromagnetic", "kind_of_order_is_decided_in_this_method": false, "net_moment_μB_per_formula_unit": 0.0, "formation_energy_with_spin_orbit_eV_per_atom": -1.127, "band_gap_with_spin_orbit_eV": 0.0, "states_at_fermi_level_with_spin_orbit_per_eV_per_atom": 0.65, "dimensions_of_bonding": 3, "is_polar": false, "nearest_neighbours_Å": {"Ir–Si": 2.4, "Rh–Si": 2.43, "Ce–Ir": 3.16}, "neighbours": {"Ce": "6 Ir (4 at 3.16 and 2 at 3.27 Å), 8 Si (4 at 3.17 and 4 at 3.20 Å) and 2 Rh at 3.27 Å [1 more Si at 3.79 Å]", "Rh": "4 Si at 2.43 Å, 4 Ir at 2.94 Å and 4 Ce at 3.27 Å", "Ir1": "4 Si at 2.43 Å, 4 Rh at 2.94 Å and 4 Ce at 3.27 Å", "Ir2": "5 Si (1 at 2.40 and 4 at 2.43 Å) and 4 Ce at 3.16 Å", "Si1 and Si2": "4 Ir at 2.43 Å, 4 Si at 2.94 Å and 4 Ce at 3.17 Å", "Si3": "3 Ir (1 at 2.40 and 2 at 2.43 Å), 2 Rh at 2.43 Å and 4 Ce at 3.20 Å [1 more Ce at 3.79 Å]"}, "shortest_distances_of_other_pairs_Å": {"Ir–Ir": 3.87}, "lowest_mixture_of_other_formulas": [{"formula": "CeIr2Si2", "space_group": "P4/nmm", "share_of_atoms": 0.5, "formation_energy_eV_per_atom": -1.128, "structure_is_from": "the Materials Project"}, {"formula": "CeRhIrSi2", "space_group": "I-4m2", "share_of_atoms": 0.5, "formation_energy_eV_per_atom": -1.131, "structure_is_by_analogy": true}], "energy_above_that_mixture_meV_per_atom": 0}, "notes_on_the_results": {"notes": ["The CeIr₂Si₂ in the mixture lies 2 meV per atom below a measured form, which is in space group I4/mmm (COD 1535978).", "The relaxed crystal is itself among the listed phases, one from Alexandria.", "The magnetic order is undecided, since the lowest states are too close to rank with confidence."]}, "run_times": {"relaxation_and_ground_state": ["The learned potential PET-MAD, first guess at the structure, which DFT may not use (10 atoms): 12 s on 4 vCPUs (AMD EPYC).", "r²SCAN single point, 4 runs (10 atoms): from 10 s (64 k-points, spin-polarised) to 79 s (256 k-points, spin-polarised, light settings) on 4 vCPUs, summing to 2.5 min.", "r²SCAN single point, 9 runs (spin-polarised): from 18 s (10 atoms, 576 k-points) to 1.8 min (20 atoms, 288 k-points) on 16 vCPUs (Intel Xeon), summing to 7.7 min.", "r²SCAN relaxation (10 atoms, 256 k-points, spin-polarised, 6 steps): 25 s on 16 vCPUs (Intel Xeon).", "r²SCAN single point with band energies (20 atoms, 288 k-points, bands at 96 k-points, spin-polarised): 1.7 min on 16 vCPUs (Intel Xeon).", "r²SCAN single point with density of states (20 atoms, 50 k-points, 400-point k-mesh for the density of states, spin-polarised): 38 s on 16 vCPUs (Intel Xeon).", "r²SCAN+SOC single point with density of states (20 atoms, 50 k-points, 400-point k-mesh for the density of states): 2.0 min on 16 vCPUs (Intel Xeon).", "Together these used 3.5 vCPU-hours."]}}